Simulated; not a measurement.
{"formula": "Y2Fe5Si4", "space_group": "Fmmm", "property": "relaxed structure and formation energy", "method": {"name": "r²SCAN", "program": "dft", "known_error": "On magnetic metals in our tests, it missed measured formation enthalpies by 0.08 eV per atom and volumes by 2% on average. Its competing phases and elements may have used any of our builds. Put on one zero, their energies agreed within 0.13 meV per atom in nine of ten, but about one magnetic run in fifty ended in another state."}, "notes": ["A learned potential took the relaxation's first steps, and DFT finished it. No distortion of lower symmetry was looked for, except any that an order of spins or orbitals brings, so the crystal may be unstable against one.", "The hull is built from a list of measured and predicted phases of these elements, in the same method. Most of those were relaxed by a learned potential and then loosely by DFT, which in a few left the potential's cell as it was.", "In our tests the cohesive energies of 22 transition metals missed by 0.4 eV per atom on average, and a compound carries its elements' errors in proportion.", "The states at the Fermi level are averaged over about 0.1 eV.", "A label such as Fe1 counts that element's sites, in the structure's order.", "The formation energy is relative to hcp Y (ferromagnetic in r²SCAN, unlike the real metal; the moments lower that metal by about 40 meV per Y atom), ferromagnetic bcc Fe and diamond Si.", "Our list of phases has no other structure of this formula, so none was compared.", "r²SCAN puts the magnetic metals Cr, Fe and Co too low in energy beside many of their compounds, so one that has been made can seem unstable, most of all where that element is among its competing phases. In our tests, the formation energies of CoSb, Co₂P, Zr₂Co, HfCo₂, FeGe, FeSi and Cr₃Si lay about 0.1 to 0.2 eV per atom above measured ones, but those of Pt's alloys with Cr or Fe (CrPt₃, FePt, FePt₃ and Fe₃Pt) lay about as far below.", "r²SCAN can give a metal moments that are too large, or that the real one lacks, and can choose the wrong order."], "values": {"formation_energy_eV_per_atom": -0.413, "energy_above_hull_meV_per_atom": 117, "cohesive_energy_eV_per_atom": 4.98, "band_gap_eV": 0.0, "states_at_fermi_level_per_eV_per_atom": 0.38, "unenhanced_sommerfeld_coefficient_mJ_per_K2_per_mol_of_atoms": 0.9, "density_g_per_cm3": 5.62, "volume_Å3_per_atom": 15.31, "magnetic_order": "ferrimagnetic", "kind_of_order_is_decided_in_this_method": true, "net_moment_μB_per_formula_unit": 2.49, "dimensions_of_bonding": 3, "is_polar": false, "nearest_neighbours_Å": {"Fe–Si": 2.27, "Y–Si": 3.01}, "neighbours": {"Y": "8 Si (4 at 3.01, 2 at 3.27 and 2 at 3.39 Å), 10 Fe (4 at 3.08 and 6 at 3.26 Å) and 1 Y at 3.73 Å", "Fe1": "4 Si at 2.27 Å, 4 Fe at 2.68 Å and 4 Y at 3.26 Å", "Fe2": "4 Si at 2.45 Å, 4 Fe at 2.68 Å and 4 Y at 3.26 Å", "Fe3": "4 Si at 2.28 Å, 2 Fe at 2.68 Å and 4 Y at 3.08 Å", "Si": "5 Fe (1 at 2.27, 2 at 2.28 and 2 at 2.45 Å), 3 Si (1 at 2.73 and 2 at 3.28 Å) and 4 Y (2 at 3.01, 1 at 3.27 and 1 at 3.39 Å)"}, "lowest_mixture_of_other_formulas": [{"formula": "YFe3Si2", "space_group": "P6_3/mmc", "share_of_atoms": 0.545, "formation_energy_eV_per_atom": -0.491, "structure_is_from": "Alexandria"}, {"formula": "YFe2Si2", "space_group": "I4/mmm", "share_of_atoms": 0.455, "formation_energy_eV_per_atom": -0.578, "structure_is_from": "the Materials Project"}], "energy_above_that_mixture_meV_per_atom": 117}, "structure": {"cell": {"a": 5.356, "b": 9.269, "c": 13.567}, "sites": [["Y", "8i", 0, 0, 0.3624], ["Fe", "4a", 0, 0, 0], ["Fe", "8e", 0.25, 0.25, 0], ["Fe", "8f", 0.25, 0.25, 0.25], ["Si", "16m", 0, 0.1475, 0.1338]], "relaxed_in": "r²SCAN", "before_relaxation": {"source": "a calculated one from the Alexandria database", "space_group": "Fmmm", "cell": {"a": 5.41, "b": 9.304, "c": 12.967}, "sites": [["Y", "8i", 0, 0, 0.366], ["Fe", "4a", 0, 0, 0], ["Fe", "8e", 0.25, 0.25, 0], ["Fe", "8f", 0.25, 0.25, 0.25], ["Si", "16m", 0, 0.1471, 0.1353]]}}, "run_times": {"relaxation_and_ground_state": ["The learned potential PET-OMat, first guess at the structure, which DFT may not use (11 atoms): 9 s on 4 vCPUs (AMD EPYC).", "r²SCAN single point, 18 runs (11 atoms): from 11 s (240 k-points, light settings) to 48 s (240 k-points, spin-polarised, light settings) on 4 vCPUs (AMD EPYC), summing to 6.5 min.", "r²SCAN single point, 20 runs (spin-polarised): from 10 s (11 atoms, 600 k-points) to 39 s (44 atoms, 64 k-points, light settings) on 16 vCPUs (AMD EPYC), summing to 7.8 min.", "r²SCAN relaxation, 6 runs (spin-polarised): from 11 s (11 atoms, 245 k-points, 6 steps) to 71 s (22 atoms, 120 k-points, 6 steps) on 16 vCPUs (AMD EPYC), summing to 3.2 min.", "r²SCAN single point with band energies (11 atoms, 600 k-points, bands at 244 k-points, spin-polarised): 23 s on 16 vCPUs (AMD EPYC).", "Together these used 3.5 vCPU-hours."]}}